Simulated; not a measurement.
{"formula": "NaMo6Br13", "space_group": "P-1", "property": "a calculation that gave no result", "of": {"calculation": "magnetocrystalline anisotropy", "settings": {"functional": "r2SCAN", "self-consistent": false}}, "method": {"name": "magnetocrystalline anisotropy, for the crystal as relaxed in r²SCAN+U+rVV10 (U = 2.7 eV on Mo)", "program": "dft"}, "notes": ["The remaining notes are on the crystal's structure and ground state.", "A U works against bonds between atoms of Mo or W, and favours moments in their place. There are such bonds in this crystal, whose energy above the hull may therefore be much too high, unless the competing phases have them too.", "r²SCAN+U+rVV10 can choose the wrong magnetic order, or give one to a crystal that really has none.", "A U can give moments to a compound with one d electron that really has none, as it does the metal SrVO₃, and VO₂, whose ions really pair."], "caution": "The crystal's structure or ground state is in some doubt; see the notes after the results.", "structure": {"cell": {"a": 9.303, "b": 9.433, "c": 14.582, "alpha": 96.79, "beta": 100.97, "gamma": 115.52}, "sites": [["Na", "2i", 0.0087, 0.2619, 0.227], ["Mo", "2i", 0.3026, 0.4924, 0.9386], ["Mo", "2i", 0.3137, 0.8822, 0.5401], ["Mo", "2i", 0.3708, 0.0429, 0.4046], ["Mo", "2i", 0.3991, 0.2767, 0.9752], ["Mo", "2i", 0.4448, 0.508, 0.1157], ["Mo", "2i", 0.4573, 0.8141, 0.4155], ["Br", "2i", 0.0288, 0.489, 0.8586], ["Br", "2i", 0.0495, 0.7103, 0.5914], ["Br", "2i", 0.1435, 0.7405, 0.3645], ["Br", "2i", 0.1449, 0.2728, 0.0291], ["Br", "2i", 0.1851, 0.0795, 0.2617], ["Br", "2i", 0.2296, 0.1161, 0.5298], ["Br", "2i", 0.2549, 0.262, 0.7972], ["Br", "2i", 0.2608, 0.9649, 0.9348], ["Br", "2i", 0.3444, 0.7174, 0.076], ["Br", "2i", 0.3786, 0.5343, 0.2909], ["Br", "2i", 0.4025, 0.6523, 0.5509], ["Br", "2i", 0.4602, 0.7077, 0.8466], ["Br", "2i", 0.4785, 0.0217, 0.7174]], "relaxed_in": "r²SCAN+U+rVV10 (U = 2.7 eV on Mo)", "starting_structure": "a measured one from the Crystallography Open Database"}, "ground_state": {"method": "r²SCAN+U+rVV10", "program": "dft", "energy_above_hull_meV_per_atom": 278, "magnetic_order": "ferrimagnetic"}, "notes_on_the_results": {"notes": ["The anisotropy is not settled, since its moments vanish in this functional.", "The remaining notes are on the crystal's structure and ground state.", "The lowest calculated mixture of competing phases rests on the fitted energy of Mo, with which that metal's compounds are usually off by 0.1 eV for each of its atoms, and seldom by over 0.3. Alloys and other metal-rich compounds of Mo are left out in r²SCAN+U+rVV10, and one of them might lower the mixture.", "The gap in r²SCAN+U+rVV10 may be too narrow, but a U on Mo or W can also open a gap in a crystal that is really a metal."]}, "run_times": {"this_calculation": ["r²SCAN single point with force-theorem magnetic anisotropy, stopped by an error, 3 runs (40 atoms, 12 k-points, spin-polarised): 5.0 to 7.4 min each on 16 vCPUs (AMD EPYC), summing to 18 min."]}}